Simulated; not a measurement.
{"formula": "Ba2V4Te3O18", "space_group": "C2/c", "property": "the band gap in LAK, TASK, mTASK or HLE17, semilocal stand-ins for a hybrid", "method": {"name": "a meta-GGA made for gaps, starting from the crystal as relaxed in r²SCAN", "program": "VASP 6.6.1", "settings": {"functional": "HLE17"}, "run_in": "HLE17", "in_general": "Each meta-GGA is self-consistent on the ground state's structure and magnetic order, without spin–orbit coupling. Against measured gaps, our mean signed errors for s–p semiconductors and for insulators over 4.5 eV were: TASK +0.1 and −0.5 eV, mTASK +0.4 and +0.5, LAK −0.2 and −2.4, HLE17 −0.3 and −1.7, and r²SCAN −0.6 and −2.5. All were low for oxides with empty d shells, and TASK averaged −0.7 in oxides and fluorides. VASP gives the levels, and our own scripts find the band edges. Any check in GPAW calls Libxc through a wrapper of our own for LAK and HLE17, and makes some of its PAW files afresh.", "caveats": ["HLE17's authors scaled its exchange and correlation empirically, partly to match semiconductors' measured band gaps, and this crystal may have been among those used."]}, "structure": {"cell": {"a": 19.897, "b": 5.672, "c": 14.824, "beta": 99.09}, "sites": [["Ba", "8f", 0.1648, 0.0761, 0.2937], ["V", "8f", 0.0169, 0.1014, 0.101], ["V", "8f", 0.2264, 0.0269, 0.0881], ["Te", "4e", 0, 0.635, 0.25], ["Te", "8f", 0.1102, 0.3965, 0.9681], ["O", "8f", 0.0264, 0.1814, 0.9822], ["O", "8f", 0.0442, 0.1438, 0.6848], ["O", "8f", 0.054, 0.2205, 0.3764], ["O", "8f", 0.0793, 0.278, 0.1483], ["O", "8f", 0.0909, 0.3157, 0.843], ["O", "8f", 0.167, 0.1209, 0.9872], ["O", "8f", 0.1962, 0.1863, 0.6443], ["O", "8f", 0.1942, 0.4258, 0.4359], ["O", "8f", 0.2371, 0.252, 0.1593]], "relaxed_in": "r²SCAN", "starting_structure": "a measured one from the Crystallography Open Database"}, "values": {"band_gap_in_HLE17_in_eV": 2.98, "excess_of_the_least_direct_gap_over_the_band_gap_in_HLE17_in_eV": 0.05}, "notes_on_the_results": {"notes": ["Band gap in HLE17, by VASP, on the structure that r²SCAN gave: 2.98 eV, indirect, from the zone-boundary point k = (1, 0, 0) to Γ. The least direct gap is 3.03 eV, at a point near k = (1, 0.07, 0). Here k is in the reciprocal axes of the conventional cell.", "Band gap in r²SCAN itself, by our DFT code in the ground state: 3.20 eV, indirect, from the zone-boundary point k = (0.5, 0.5, 0) to a point near k = (0, 0.14, 0)."]}, "run_times": {"this_calculation": ["VASP, HLE17 ground state and band-edge search (54 atoms, 15 k-points): 1.9 h on 16 vCPUs (AMD EPYC)."]}}